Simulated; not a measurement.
{"series": "CHCHCCHCH*, on the clean faces of conductors", "what_changes": "the face", "about": "These values are gathered from the members' own records, and the series may have further members that aren't given here. A pair of members is compared in the methods that have both. The methods disagree on it if two put it in opposite orders, each by more than any stated margin, and it's otherwise too close to tell if one is within that margin. Signs are counted likewise. A percentage is null where the mean size is within the margin. Agreement between methods doesn't show that they're right.", "quantities": [{"quantity": "the energy of 5 CH4(g) → CHCHCCHCH* + 8 H2(g), in eV", "methods_and_checks": ["Plane-wave PAW DFT. rev-vdW-DF2 made the structures and vibrations, from starts that learned potentials proposed, and r²SCAN+rVV10, optB88-vdW and RPBE are single points on those structures. optB88-vdW is close kin to rev-vdW-DF2, so their agreement shows little, and RPBE has no dispersion, so it binds large fragments too weakly. A star marks what is adsorbed. Each fragment is alone in its cell on a clean face, where a film that grows is crowded and rough. Energies are electronic, with no zero-point energy unless they say so. Against 9 binding energies of H, O and small molecules on Ru, Rh and Ir, derived from measurements, the mean absolute error was 0.33 eV (29% of the mean size) in rev-vdW-DF2, 0.49 (43%) in r²SCAN+rVV10, 0.33 (29%) in optB88-vdW and 0.29 (25%) in RPBE. In rev-vdW-DF2, all of them were too strong. RPBE's error is mostly that of NH₃ and two alkanes, which it binds too weakly or not at all. In rev-vdW-DF2, 7 differences between them of over 0.2 eV (0.61 on average) were 25% off, and 100% had the right sign. So rev-vdW-DF2 missed our pass mark (0.2 eV and 25%, with differences under 50% off and 85% right in sign). Trends between faces are barely tested. No measured case had a halogen, a precursor or a large ligand, or was on Mo or a compound."], "members": [{"member": "C49-TiSi₂(021)", "rev-vdW-DF2": 4.57, "r²SCAN+rVV10": 5.23, "optB88-vdW": 4.6, "RPBE": 6.38}, {"member": "CoSi₂(110)", "rev-vdW-DF2": 4.5, "r²SCAN+rVV10": 4.84, "optB88-vdW": 4.5, "RPBE": 6.17}, {"member": "Cu(111)", "rev-vdW-DF2": 7.17, "r²SCAN+rVV10": 7.39, "optB88-vdW": 7.22, "RPBE": 8.94}, {"member": "HfSi(210)", "rev-vdW-DF2": 5.06, "r²SCAN+rVV10": 5.77, "optB88-vdW": 5.1, "RPBE": 6.96}, {"member": "Ir(100)", "rev-vdW-DF2": 3.0, "r²SCAN+rVV10": 3.28, "optB88-vdW": 3.17, "RPBE": 4.92}, {"member": "Mo(110)", "rev-vdW-DF2": 3.24, "r²SCAN+rVV10": 3.7, "optB88-vdW": 3.36, "RPBE": 5.07}, {"member": "Ni(111)", "rev-vdW-DF2": 5.02, "r²SCAN+rVV10": 5.59, "optB88-vdW": 5.16, "RPBE": 7.04}, {"member": "NiAl(100)", "rev-vdW-DF2": 3.69, "r²SCAN+rVV10": 4.24, "optB88-vdW": 3.51, "RPBE": 5.15}, {"member": "NiSi₂(111)", "rev-vdW-DF2": 5.75, "r²SCAN+rVV10": 6.28, "optB88-vdW": 5.66, "RPBE": 7.2}, {"member": "PtSi(011)", "rev-vdW-DF2": 5.72, "r²SCAN+rVV10": 6.17, "optB88-vdW": 5.67, "RPBE": 6.98}, {"member": "Rh(100)", "rev-vdW-DF2": 3.8, "r²SCAN+rVV10": 4.15, "optB88-vdW": 3.9, "RPBE": 5.75}, {"member": "δ-Ni₂Si(100)", "rev-vdW-DF2": 5.63, "r²SCAN+rVV10": 6.09, "optB88-vdW": 5.74, "RPBE": 7.24}, {"member": "η₂-CuAl(001)", "rev-vdW-DF2": 5.68, "r²SCAN+rVV10": 6.46, "optB88-vdW": 5.49, "RPBE": 7.12}, {"member": "θ-CuAl₂(001)", "rev-vdW-DF2": 5.29, "r²SCAN+rVV10": 5.87, "optB88-vdW": 5.11, "RPBE": 6.61}], "agreement": {"margin": 0.05, "all methods but RPBE": {"on_each_member's_sign": {"agree": 14, "disagree": 0}, "on_each_pair's_order": {"agree": 81, "disagree": 7, "too_close_to_tell": 3}}, "all methods": {"on_each_member's_sign": {"agree": 14, "disagree": 0}, "on_each_pair's_order": {"agree": 79, "disagree": 10, "too_close_to_tell": 2}}, "r²SCAN+rVV10 against rev-vdW-DF2": {"on_each_member's_sign": {"agree": 14, "disagree": 0}, "on_each_pair's_order": {"agree": 85, "disagree": 2, "too_close_to_tell": 4}, "mean_difference": 0.496, "mean_absolute_difference_as_percent_of_the_mean_size": 10.2, "mean_absolute_difference_in_changes_between_members_as_percent_of_their_mean_size": 14.4}, "optB88-vdW against rev-vdW-DF2": {"on_each_member's_sign": {"agree": 14, "disagree": 0}, "on_each_pair's_order": {"agree": 83, "disagree": 2, "too_close_to_tell": 6}, "mean_difference": 0.005, "mean_absolute_difference_as_percent_of_the_mean_size": 2.1, "mean_absolute_difference_in_changes_between_members_as_percent_of_their_mean_size": 10.9}, "RPBE against rev-vdW-DF2": {"on_each_member's_sign": {"agree": 14, "disagree": 0}, "on_each_pair's_order": {"agree": 81, "disagree": 4, "too_close_to_tell": 6}, "mean_difference": 1.67, "mean_absolute_difference_as_percent_of_the_mean_size": 34.4, "mean_absolute_difference_in_changes_between_members_as_percent_of_their_mean_size": 22.2}}}]}